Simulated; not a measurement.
{"formula": "K4YNp3O12", "space_group": "Im-3m", "property": "refractive index and optical absorption", "method": {"name": "r²SCAN by independent particles, moved to HSE06's gap, without excitons, local fields, phonons or spin–orbit coupling", "program": "dft", "known_error": "In our test on PbTe, whose gap spin–orbit coupling nearly closes, this method falsely made it a solar cell of 28% efficiency."}, "notes": ["Spin–orbit coupling, which is left out, splits a partly filled f shell, and may change the gap and this spectrum markedly.", "The onsets share the error of HSE06's gap. We have no test on such magnets, and in our tests on four magnetic dioxides of actinides HSE06 missed the measured gap by 0.3 eV on average.", "The remaining notes are on the crystal's structure and ground state.", "A partly filled 5f shell has several states in r²SCAN, and a calculation can end in one that is up to 0.1 eV per atom above the lowest, with another gap and another ranking of the magnetic orders.", "The ground state's moments on neptunium are the spins alone, without the orbital moments that spin–orbit coupling brings. The real moments on neptunium, and their order, may be quite different, or they may vanish.", "r²SCAN puts the filled 5f levels of neptunium too high and the empty ones too low, so the real gap may be much wider than r²SCAN's, as it was by 1.5 to 2 eV in our tests of three dioxides.", "With spin–orbit coupling a gap in r²SCAN is usually too narrow, so it needn't be nearer the real one than the gap without.", "r²SCAN can choose the wrong magnetic order, or give one to a crystal that really has none."], "caution": "Some of these results are doubtful; see the notes after them.", "structure": {"cell": {"a": 8.527}, "sites": [["K", "8c", 0.25, 0.25, 0.25], ["Y", "2a", 0, 0, 0], ["Np", "6b", 0, 0.5, 0.5], ["O", "12d", 0.25, 0, 0.5], ["O", "12e", 0.2656, 0, 0]], "relaxed_in": "r²SCAN", "starting_structure": "a calculated one from the Alexandria database"}, "values": {"refractive_index_at_long_wavelengths": 2.03, "electronic_permittivity": 4.13, "refractive_index_at_589_nm": 2.12, "abbe_number": null, "onset_of_direct_absorption_at_1_per_μm_eV": 2.85, "onset_above_band_gap_eV": 0.16, "onset_of_direct_absorption_at_10_per_μm_eV": 3.03, "direct_absorption_at_589_nm_per_μm": 0, "efficiency_of_an_ideal_solar_cell_0.5_μm_thick_by_direct_absorption_percent": 5.5}, "ground_state": {"method": "r²SCAN", "program": "dft", "energy_above_hull_meV_per_atom": 8, "magnetic_order": "antiferromagnetic"}, "notes_on_the_results": {"notes": ["Spin–orbit coupling takes much of r²SCAN's gap, so this spectrum, which lacks it, may be far from the real one.", "Every transition is moved up by 2.14 eV, which makes the least direct gap 2.70 eV, as in HSE06. That is also its band gap, to within 0.02 eV. The calculated cell, of 40 atoms, is nearly 8 copies of a smaller one, whose bands it folds together, so the least direct gap here may be an indirect gap of that smaller cell.", "The transition across r²SCAN's least direct gap is forbidden or nearly so: its Kane energy 2|p|²/m is under 0.01 eV. No transition at that point up to 3.0 eV higher has a mean Kane energy of 1 eV.", "Some polarisation reaches 1 per μm at 2.80 eV, and at 2.97 eV all of them do, a spread of 0.17 eV.", "Up to 10 eV, the mean ε₂, smoothed by 0.1 eV, has peaks of 3.2 at 3.1 eV, 3.4 at 5.5 eV, 4.2 at 7.4 eV and 4.8 at 8.5 eV.", "The mean index rises by 0.1094 from 656 to 486 nm, for an Abbe number of 10.3, which doesn't count, since the crystal absorbs at or near those wavelengths.", "Sunlight (AM1.5G) offers 4.1 mA/cm² above the band gap of 2.69 eV, of which a film 500 nm thick on a mirror, with no reflection at its front, absorbs 2.5. With only the radiative loss of a perfect absorber with that gap, a film's efficiency would be 5.5%. That is as uncertain as the absorption near the edge.", "The shift exceeds the gap that it corrects, so the strength of the absorption near the edge is uncertain. Where that absorption is strong, the index is uncertain too, even at long wavelengths. In a magnet one shift for all transitions is crude, and those within an ion's own shell, which colour many such crystals, are missing. Its magnetic order, with its orbitals, has less symmetry than the given structure, and so adds to any difference between polarisations. Domains, or warmth, would average that part out. With Np, spin–orbit coupling could lower the edge by anything from almost nothing to about 1.2 eV, and no value from this spectrum is corrected for that. If p, d or f levels of Np form a band edge, spin–orbit coupling mixes them, which can brighten a weak or forbidden transition, though not one that parity forbids, and can shrink the spread between polarisations. r²SCAN misplaces the f levels of Np, so the transitions from or to them are unreliable.", "The order of its spins splits polarisations that the given structure makes alike, so the spread of the onsets is unsure, and the birefringence may owe something to that order.", "The remaining notes are on the crystal's structure and ground state.", "In its magnetic order, a distortion shifts atoms by up to 0.07 Å, which is averaged out in the structure that is given."]}, "run_times": {"this_property": ["HSE06 single point with band energies, 2 runs (40 atoms, 3×3×3 k-mesh, bands at 6 k-points, spin-polarised): 15 to 26 min each on 32 vCPUs (Intel Xeon).", "PBEsol+U single point, 2 runs (40 atoms, 4 k-points, spin-polarised): 62 to 86 s each on 4 vCPUs (Intel Xeon).", "PBEsol+U search for the lowest filling of the orbitals (40 atoms, 4 k-points, spin-polarised, light settings): 18 min on 4 vCPUs (Intel Xeon).", "r²SCAN single point with independent-particle optics, 2 runs (40 atoms, 54 k-points, spin-polarised): 91 s (1 k-point for the optics, 134 empty bands) and 46 min (210 empty bands, k·p interpolation between the k-points) on 16 vCPUs (Intel Xeon).", "Together these used 36 vCPU-hours."]}}